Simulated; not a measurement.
{"series": "Ions by the loss of X from Al(OMe)X, in the gas", "what_changes": "the ligand X", "about": "These values are gathered from the members' own records, and the series may have further members that aren't given here. A pair of members is compared in the methods that have both. The methods disagree on it if two put it in opposite orders, each by more than any stated margin, and it's otherwise too close to tell if one is within that margin. Signs are counted likewise. A percentage is null where the mean size is within the margin. Agreement between methods doesn't show that they're right.", "quantities": [{"quantity": "the threshold at 0 K of dissociative attachment, with the electron on what is lost, in eV", "methods_and_checks": ["A threshold is the least energy that an electron has to bring for the parts at rest, with no barrier or resonance calculated, and a negative one means that the step gives out energy. Single points in PySCF, in a triple-zeta basis with diffuse functions (quadruple zeta for CCSD(T)), on ωB97X-D3(BJ) structures, with a shared spin–orbit shift and, unless the value is vertical, zero-point energy. A member may never have been made. Each ion has the lowest form that any start reached. Other isomers weren't searched for, and may lie lower. Thresholds of attachment aren't checked against measurements."], "members": [{"member": "e⁻ + AlH(OMe) → Al(OMe) + H⁻ (X = H)", "ωB97M-V": 0.52, "PBE0-D3(BJ)": 0.89, "r²SCAN-D4": 0.98, "B2GP-PLYP-D3(BJ)": 0.9, "CCSD(T)": 0.69}, {"member": "e⁻ + AlMe(OMe) → Al(OMe) + CH3⁻ (X = Me)", "ωB97M-V": 1.19, "PBE0-D3(BJ)": 1.54, "r²SCAN-D4": 1.61, "B2GP-PLYP-D3(BJ)": 1.4, "CCSD(T)": 1.28}, {"member": "e⁻ + AlCl(OMe) → Al(OMe) + Cl⁻ (X = Cl)", "ωB97M-V": -0.78, "PBE0-D3(BJ)": -0.45, "r²SCAN-D4": -0.3, "B2GP-PLYP-D3(BJ)": -0.53, "CCSD(T)": -0.59}, {"member": "e⁻ + Al(OMe)2 → Al(OMe) + OCH3⁻ (X = OMe, methoxo)", "ωB97M-V": 1.01, "PBE0-D3(BJ)": 1.26, "r²SCAN-D4": 1.4, "B2GP-PLYP-D3(BJ)": 1.27, "CCSD(T)": 1.19}], "agreement": {"margin": 0.05, "all methods": {"on_each_member's_sign": {"agree": 4, "disagree": 0}, "on_each_pair's_order": {"agree": 6, "disagree": 0}}, "PBE0-D3(BJ) against ωB97M-V": {"on_each_member's_sign": {"agree": 4, "disagree": 0}, "on_each_pair's_order": {"agree": 6, "disagree": 0}, "mean_difference": 0.325, "mean_absolute_difference_as_percent_of_the_mean_size": 37.1, "mean_absolute_difference_in_changes_between_members_as_percent_of_their_mean_size": 5.9}, "r²SCAN-D4 against ωB97M-V": {"on_each_member's_sign": {"agree": 4, "disagree": 0}, "on_each_pair's_order": {"agree": 6, "disagree": 0}, "mean_difference": 0.438, "mean_absolute_difference_as_percent_of_the_mean_size": 50.0, "mean_absolute_difference_in_changes_between_members_as_percent_of_their_mean_size": 4.8}, "B2GP-PLYP-D3(BJ) against ωB97M-V": {"on_each_member's_sign": {"agree": 4, "disagree": 0}, "on_each_pair's_order": {"agree": 6, "disagree": 0}, "mean_difference": 0.275, "mean_absolute_difference_as_percent_of_the_mean_size": 31.4, "mean_absolute_difference_in_changes_between_members_as_percent_of_their_mean_size": 8.1}, "CCSD(T) against ωB97M-V": {"on_each_member's_sign": {"agree": 4, "disagree": 0}, "on_each_pair's_order": {"agree": 6, "disagree": 0}, "mean_difference": 0.158, "mean_absolute_difference_as_percent_of_the_mean_size": 18.0, "mean_absolute_difference_in_changes_between_members_as_percent_of_their_mean_size": 4.8}}}, {"quantity": "the threshold at 0 K of dissociative ionisation, in eV", "methods_and_checks": ["A threshold is the least energy that an electron has to bring for the parts at rest, with no barrier or resonance calculated, and a negative one means that the step gives out energy. Single points in PySCF, in a triple-zeta basis with diffuse functions (quadruple zeta for CCSD(T)), on ωB97X-D3(BJ) structures, with a shared spin–orbit shift and, unless the value is vertical, zero-point energy. A member may never have been made. Each ion has the lowest form that any start reached. Other isomers weren't searched for, and may lie lower. The check that follows covers only the members that are marked as within it. On 16 measured thresholds of dissociative ionisation (of halomethanes, three hydrides and three carbonyls), ωB97M-V is off by a mean of 0.25 eV (2.1%), which passes the limit of 3% that was set beforehand, as do its trends."], "members": [{"member": "e⁻ + AlH(OMe) → Al(OMe)⁺ + H + 2 e⁻ (X = H)", "ωB97M-V": 10.12, "PBE0-D3(BJ)": 10.15, "r²SCAN-D4": 10.16, "B2GP-PLYP-D3(BJ)": 10.03, "CCSD(T)": 10.16}, {"member": "e⁻ + AlMe(OMe) → Al(OMe)⁺ + CH3 + 2 e⁻ (X = Me)", "ωB97M-V": 10.08, "PBE0-D3(BJ)": 10.14, "r²SCAN-D4": 9.98, "B2GP-PLYP-D3(BJ)": 9.97, "CCSD(T)": 10.07}, {"member": "e⁻ + AlCl(OMe) → Al(OMe)⁺ + Cl + 2 e⁻ (X = Cl)", "ωB97M-V": 11.65, "PBE0-D3(BJ)": 11.74, "r²SCAN-D4": 11.77, "B2GP-PLYP-D3(BJ)": 11.59, "CCSD(T)": 11.67}, {"member": "e⁻ + Al(OMe)2 → Al(OMe)⁺ + OCH3 + 2 e⁻ (X = OMe, methoxo)", "ωB97M-V": 11.31, "PBE0-D3(BJ)": 11.31, "r²SCAN-D4": 11.29, "B2GP-PLYP-D3(BJ)": 11.39, "CCSD(T)": 11.48}], "agreement": {"margin": 0.05, "all methods": {"on_each_member's_sign": {"agree": 4, "disagree": 0}, "on_each_pair's_order": {"agree": 5, "disagree": 0, "too_close_to_tell": 1}}, "PBE0-D3(BJ) against ωB97M-V": {"on_each_member's_sign": {"agree": 4, "disagree": 0}, "on_each_pair's_order": {"agree": 5, "disagree": 0, "too_close_to_tell": 1}, "mean_difference": 0.045, "mean_absolute_difference_as_percent_of_the_mean_size": 0.4, "mean_absolute_difference_in_changes_between_members_as_percent_of_their_mean_size": 5.1}, "r²SCAN-D4 against ωB97M-V": {"on_each_member's_sign": {"agree": 4, "disagree": 0}, "on_each_pair's_order": {"agree": 5, "disagree": 0, "too_close_to_tell": 1}, "mean_difference": 0.01, "mean_absolute_difference_as_percent_of_the_mean_size": 0.6, "mean_absolute_difference_in_changes_between_members_as_percent_of_their_mean_size": 12.2}, "B2GP-PLYP-D3(BJ) against ωB97M-V": {"on_each_member's_sign": {"agree": 4, "disagree": 0}, "on_each_pair's_order": {"agree": 5, "disagree": 0, "too_close_to_tell": 1}, "mean_difference": -0.045, "mean_absolute_difference_as_percent_of_the_mean_size": 0.8, "mean_absolute_difference_in_changes_between_members_as_percent_of_their_mean_size": 10.2}, "CCSD(T) against ωB97M-V": {"on_each_member's_sign": {"agree": 4, "disagree": 0}, "on_each_pair's_order": {"agree": 5, "disagree": 0, "too_close_to_tell": 1}, "mean_difference": 0.055, "mean_absolute_difference_as_percent_of_the_mean_size": 0.6, "mean_absolute_difference_in_changes_between_members_as_percent_of_their_mean_size": 9.5}}}]}